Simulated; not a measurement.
{"formula": "BaCeO3", "space_group": "Pm-3m", "property": "orbital make-up of the electronic states", "method": {"name": "r²SCAN, with Löwdin's projections of the states", "program": "our DFT code", "known_error": "In our tests on 61 crystals, our DFT code and VASP agreed within 0.05 eV on a centre and 1 point on a share nine times in ten, but another choice of orbitals often changes a share by 10 to 60% of itself, and typically moves a centre by 0.1 eV, or by 0.3 for an early metal's d and 0.7 for a metal's p."}, "notes": ["Our DFT code projects the states on free atoms' orbitals, made orthogonal by Löwdin's method, and our own script averages over energy, so counts and shares are approximate.", "A shell's centre is the mean energy of the middle 80% of its filled states, over all its element's atoms, and its marks are the means around their 10% and 90% points. Its count includes its share of the bonds, so a formally empty shell has one too.", "What a shell has below the lowest energy that is counted, as in the 2s bands of N, O and F, is left out, so its count can be short.", "Energies are from the valence-band top, and states are counted down to −12 eV, or −17 for Ba 5p. A shell may have gaps between its marks, so its centre is a mean and needn't be a level. Weight in a distant band can pull a mark far out, and the centre too.", "The shares of the highest filled and the lowest empty state are means over any states that are degenerate with them. Those within 0.3 eV can differ, since a flatter band nearby can outweigh that state.", "The rest of the states lies in shells that aren't named, such as most elements' outer s, or in no orbital, as between the atoms. Most metals' empty p shells aren't projected on, so their neighbours' counts and shares take in part of that weight.", "The empty d shell of Ba is projected on for the shares, and not for the counts.", "The d shells of Ba and Ce are wide enough to take in part of the neighbours' states, so their weight in the filled states can be too high.", "These states are calculated without spin–orbit coupling, which would split Ba 5p and Ce 4f.", "The remaining notes are on the crystal's structure and ground state.", "The gap in r²SCAN is typically 20 to 30% too narrow, by our tests."], "structure": {"cell": {"a": 4.444}, "sites": [["Ba", "1a", 0, 0, 0], ["Ce", "1b", 0.5, 0.5, 0.5], ["O", "3c", 0, 0.5, 0.5]], "relaxed_in": "r²SCAN", "starting_structure": "a calculated one from the Materials Project"}, "values": {"filled_shells": {"Ba 5p": {"electrons_per_atom": 5.9, "centre_eV": -11.74, "lower_mark_eV": -11.9, "upper_mark_eV": -11.6}, "Ce 5d": {"electrons_per_atom": 1.6, "centre_eV": -2.49, "lower_mark_eV": -4.1, "upper_mark_eV": -1.6}, "Ce 4f": {"electrons_per_atom": 0.9, "centre_eV": -1.06, "lower_mark_eV": -2.1, "upper_mark_eV": -0.2}, "O 2p": {"electrons_per_atom": 4.8, "centre_eV": -1.59, "lower_mark_eV": -2.8, "upper_mark_eV": -0.5}}, "shares_within_0.3_eV_of_the_valence_band_top_percent": {"O 2p": 70, "Ce 4f": 19, "Ba 5d": 1, "Ce 5d": 1, "the rest": 10}, "shares_within_0.3_eV_of_the_conduction_band_bottom_percent": {"Ce 4f": 98, "Ba 5d": 1}, "shares_of_the_highest_filled_state_percent": {"O 2p": 75, "Ce 4f": 14, "the rest": 11}, "shares_of_the_lowest_empty_state_percent": {"Ce 4f": 98, "Ba 5d": 2}}, "ground_state": {"method": "r²SCAN", "program": "our DFT code", "energy_above_hull_meV_per_atom": 48, "magnetic_order": "none"}, "notes_on_the_results": {"notes": ["The highest energy at which Ba 5p holds most of the states is −11.61 eV, and the next band begins 8.20 eV above that.", "The remaining notes are on the crystal's structure and ground state.", "The crystal lies 48 meV per atom above another structure of this formula, a measured one (COD 2106625) in space group Pnma."]}, "run_times": {"this_property": ["Our DFT code, r²SCAN single point with density of states, 2 runs (5 atoms, 6×6×6 k-mesh, 13×13×13 k-mesh for the density of states): 6 s each on 4 vCPUs (AMD EPYC).", "Of these, the runs added for the analysis of the shells (methods run: r²SCAN) used 24 vCPU-seconds.", "Of these, the runs added for the analysis of the band edges (methods run: r²SCAN) used 24 vCPU-seconds.", "A calculation may also rest on runs that weren't added for it."]}}